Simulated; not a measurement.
{"formula": "B4C", "space_group": "Cm", "property": "relaxed structure and ground state", "method": {"name": "PBE", "program": "dft", "in_general": "The crystal is relaxed with density functional theory in a plane-wave PAW code, using PBE, a GGA functional, with spin. DFT starts from a learned potential's guess (PET-MAD or PET-OMat) where that lies near the starting structure, and from the starting structure too where the guess goes far. A few collinear magnetic orders are tried wherever a moment survives, and the relaxation keeps the starting symmetry unless such an order lowers it. All this is at 0 K, for perfectly ordered crystals, without zero-point energy, spin–orbit coupling, a Hubbard U or long-range dispersion forces.", "caveats": ["Real boron carbide has mostly B₁₁C icosahedra and C–B–C chains, and is rhombohedral because the C takes different places in different icosahedra. In this ordered monoclinic model it always takes the same."]}, "structure": {"cell": {"a": 8.776, "b": 5.605, "c": 5.055, "beta": 118.82}, "sites": [["B", "2a", 0, 0, 0], ["B", "2a", 0.1851, 0, 0.6568], ["B", "2a", 0.3831, 0, 0.6309], ["B", "2a", 0.6936, 0, 0.8079], ["B", "4b", 0.0247, 0.1624, 0.324], ["B", "4b", 0.1325, 0.2566, 0.1183], ["B", "4b", 0.2507, 0.2542, 0.5139], ["B", "4b", 0.3564, 0.161, 0.3038], ["C", "2a", 0.1964, 0, 0.9943], ["C", "2a", 0.5724, 0, 0.9232], ["C", "2a", 0.8178, 0, 0.7005]], "relaxed_in": "PBE", "starting_structure": "a calculated one from the Materials Project", "before_relaxation": {"space_group": "Cm", "cell": {"a": 8.755, "b": 5.594, "c": 5.046, "beta": 118.8}, "sites": [["B", "2a", 0, 0, 0], ["B", "2a", 0.1852, 0, 0.6566], ["B", "2a", 0.3833, 0, 0.631], ["B", "2a", 0.6939, 0, 0.8082], ["B", "4b", 0.0248, 0.1625, 0.3239], ["B", "4b", 0.1327, 0.2569, 0.1184], ["B", "4b", 0.2509, 0.2544, 0.5141], ["B", "4b", 0.3566, 0.161, 0.3039], ["C", "2a", 0.1964, 0, 0.9943], ["C", "2a", 0.5729, 0, 0.9228], ["C", "2a", 0.8176, 0, 0.7012]]}}, "values": {"volume_Å3_per_atom": 7.26, "density_g_per_cm3": 2.53, "formation_energy_eV_per_atom": -0.1, "band_gap_eV": 2.9, "least_direct_gap_eV": 3.11, "magnetic_order": "none"}, "notes_on_the_results": {"notes": ["Relaxed B₄C: space group Cm, 15 atoms in the primitive cell, 7.26 Å³ per atom, 2.53 g/cm³", "Neighbours: B1 and B6 have 2 C at 1.59 to 1.77 Å and 4 B at 1.75 to 1.80 Å. B2, B3 and B7 have 1 C at 1.61 to 1.66 Å and 5 B at 1.75 to 1.83 Å. B4 has 2 C at 1.43 and 1.44 Å (179° apart). B5 has 6 B at 1.74 to 1.83 Å. B8 has 5 B (1 at 1.74, 1 at 1.79 and 3 at 1.80 Å) and 1 C at 1.77 Å. C1 has 6 B (1 at 1.66, 1 at 1.74 and 4 at 1.77 Å). C2 and C3 have 4 B at 1.43 to 1.62 Å.", "Formation energy: −0.100 eV per atom, from α-rhombohedral B (space group R-3m) and graphite (space group P6_3/mmc).", "Magnetism: no moments survive from a start with parallel spins.", "Band gap (PBE): 2.90 eV, indirect, from the zone-boundary point k = (1, 0, 0) to the zone-boundary point k = (0, 0, 0.5). The least direct gap is 3.11 eV, at the zone-boundary point k = (0, 0, 0.5). Here k is in the reciprocal axes of the conventional cell."]}, "run_times": {"this_calculation": ["The learned potential PET-MAD, first guess at the structure, which DFT may not use (15 atoms): 10 s on 4 vCPUs (AMD EPYC).", "PBE single point, 2 runs (15 atoms): 8 s (392 k-points) and 11 s (80 k-points, spin-polarised) on 4 vCPUs (Intel Xeon).", "PBE relaxation (15 atoms, 80 k-points, 6 steps): 16 s on 4 vCPUs (Intel Xeon).", "PBE single point with band energies, 2 runs (15 atoms, 80 k-points): 9 s (bands at 17 k-points) and 25 s (bands at 151 k-points) on 4 vCPUs (Intel Xeon).", "Together these used 5.3 vCPU-minutes."]}}